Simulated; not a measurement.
{"formula": "RbZn2(HPO4)(PO4)", "space_group": "P-1", "property": "point defect", "of": {"defect": "interstitial Zn"}, "method": {"name": "r²SCAN supercell at one k-point, searched from several starting structures in PBEsol, relaxed in VASP, given its energies by single points in our DFT code, corrected for its size, and set against HSE06's band edges", "program": "VASP 6.6.1 for the supercells' structures, with our DFT code for their energies, our DFT code for the band edges and the permittivity, and pydefect 0.10.1 for the correction", "known_error": "This sort of defect wasn't checked systematically, but donors' levels deeper than 0.1 eV were 0.4 eV from measured ones on average, and anion vacancies' 0.6 eV; formation energies were 0.5 eV off for Schottky and Frenkel pairs, nearly all in halides, and a like calculation of neutral oxygen vacancies was 0.8 eV off. All those tests but the oxygen vacancies' had VASP's energies for the supercells, and not our DFT code's. The cells weren't relaxed again in our DFT code, which would usually change the energies only slightly. A capture's relaxation and emission peak are more sensitive to that."}, "notes": ["Charges from +2 to 0 were calculated, in a supercell of 84 atoms whose images lie 11.4 Å apart. There, at one mean-value k-point, away from Γ, VASP relaxed seven defect structures with PBEsol, and then, with r²SCAN, the best at each charge that the defect held. A relaxation stops, often at its first step in the second functional, once it is predicted to gain under 4 meV more in the first or 8 meV in the second, and that gain is counted. One that runs out of steps may have up to 50 meV left. The size correction (after Kumagai and Oba) uses a static permittivity of 5.0 to 5.9 by axis.", "The remaining notes are on the crystal's structure and ground state.", "The gap in r²SCAN is typically 20 to 30% too narrow, by our tests."], "caution": "Some of these results are doubtful; see the notes after them.", "values": {"host_band_gap_eV": 5.96, "stable_charges": [2, 0], "further_charges_may_be_stable": true, "transition_levels": [{"charges": "+2/0", "above_valence_band_eV": 3.0, "below_conduction_band_eV": 2.95}], "formation_energy_with_fermi_level_at_valence_band_top_eV": {"+2": -2.43, "+1": 0.64, "0": 3.58}, "formation_energy_with_fermi_level_in_mid_gap_eV": 3.53, "growth_for_these_energies": {"favours_the_defect": "most", "chemical_potentials_from_elements_at_0_K_eV": {"Zn": -1.77}, "in_equilibrium_with": ["H₂ gas at 1000 K and 1 bar", "solid RbZn₄(PO₄)₃ (structure by analogy)", "solid RbZnPO₄ from the Materials Project"]}, "opposite_growth": {"chemical_potentials_from_elements_at_0_K_eV": {"Zn": -2.75}, "in_equilibrium_with": ["O₂ gas at 1000 K and 1 bar", "solid Rb₂Zn₃(P₂O₇)₂ from the Materials Project", "solid Rb₂Zn(H₂P₂O₇)₂·2H₂O from the Materials Project"], "adds_to_formation_energy_eV": 0.98}, "capture_of_a_carrier": {"charge_before": 1, "captures": "electron", "zero_phonon_line_eV": 3.02, "relaxation_energy_eV": 1.93, "mean_phonon_energy_meV": null, "huang_rhys_factor": null, "classical_barrier_to_nonradiative_capture_eV": null, "emission_peak_if_radiative_eV": 1.09, "emission_width_at_300_K_eV": 0.84}}, "structure": {"cell": {"a": 5.237, "b": 8.87, "c": 9.76, "alpha": 75.36, "beta": 77.3, "gamma": 73.74}, "sites": [["Rb", "2i", 0.2079, 0.2064, 0.3213], ["Zn", "2i", 0.1144, 0.1166, 0.7734], ["Zn", "2i", 0.3094, 0.3887, 0.8883], ["H", "2i", 0.44, 0.5797, 0.5963], ["P", "2i", 0.17, 0.7443, 0.9506], ["P", "2i", 0.3876, 0.7471, 0.3862], ["O", "2i", 0.0282, 0.2686, 0.9021], ["O", "2i", 0.0706, 0.9046, 0.8528], ["O", "2i", 0.0849, 0.7971, 0.3863], ["O", "2i", 0.1475, 0.6116, 0.8823], ["O", "2i", 0.4285, 0.6951, 0.5493], ["O", "2i", 0.4557, 0.7265, 0.9757], ["O", "2i", 0.4732, 0.3983, 0.6844], ["O", "2i", 0.4834, 0.1119, 0.6801]], "relaxed_in": "r²SCAN", "starting_structure": "a measured one from the Crystallography Open Database"}, "ground_state": {"method": "r²SCAN", "program": "our DFT code", "energy_above_hull_meV_per_atom": 0, "magnetic_order": "none"}, "notes_on_the_results": {"notes": ["Aligned by the mean electrostatic potential, HSE06's valence-band top lies 0.91 eV below r²SCAN's, and its conduction-band bottom 0.40 eV above r²SCAN's, whose gap is 4.65 eV with the supercell's settings. Unless it is said below, a deep level stays put while those edges move, so its depth changes by that edge's shift.", "The formation energies and levels are from single points in our DFT code with r²SCAN, at the same k-point, on the structures that VASP relaxed: the perfect cell's and the defect's at charges of +2, +1 and 0. The elements' energies are our DFT code's too, as the chemical potentials are. The structures, the spins, the orbitals that decide which states count and the relaxation that follows a capture are VASP's. So are r²SCAN's own gap and band edges above, and the energy by which the perfect crystal traps a carrier, which therefore compares only roughly with the energies here.", "The level (+2/0) takes more than one electron at once, but there the charge +1 lies 0.06 eV higher, so near that a negative U isn't shown.", "At a charge of +2, it has 4 O at 1.92 to 2.06 Å. At a charge of 0, it has 4 H at 2.86 to 3.04 Å, 10 O at 2.88 to 3.41 Å, 4 P at 3.30 to 3.60 Å, 2 Rb at 3.35 to 3.40 Å and 2 Zn at 3.66 to 3.78 Å.", "From its element at 0 K, whatever else that would form, it costs 1.77 eV less.", "At a charge of +1 the defect can capture an electron from the conduction-band bottom, which frees 3.02 eV. The atoms then move, and give 1.93 eV to phonons, so the emission peaks at 1.09 eV. Of that relaxation, 0.42 eV is the correction for the cell's size, mostly for the ions' polarisation beyond it. The motion and its forces are only those within the cell. By the forces that set off that motion, the phonons' mean energy is 47 meV, and so the Huang–Rhys factor is 41. That makes the band 0.71 eV wide at half its height in the cold, and 0.84 eV at 300 K. The two states' parabolas cross 0.15 eV up, which is the classical barrier to capture without light. Any error in HSE06's gap passes into these energies. This capture is at the level (+1/0), 2.94 eV above the valence-band top and 3.02 eV below the conduction-band bottom. That isn't among the levels above, since the state at a charge of +1 misses being stable by 0.06 eV where it comes nearest. In that state, with one unpaired electron and 63% of the atoms' spin on one Zn, it has 3 O at 2.10 to 2.20 Å. The atoms' path between the two charges isn't known, so the phonons' energy, the Huang–Rhys factor and the barrier can't be trusted. The electron is taken from its band's edge, though by this method it first traps itself in this crystal, by 0.25 eV, which would lower the zero-phonon line by as much. In our tests in GaN, this method's emission peaks were 0.15 to 0.9 eV too low.", "No run was made at a negative charge, since the search stops where PBEsol shows no level of the defect's own for more electrons, so such a state isn't ruled out.", "H₂ and O₂ are taken as no richer than at 1000 K and 1 bar, and all else is at 0 K. With the Fermi level less than 1.22 eV above the valence-band top its energy is below zero, so it would form until it had pushed the Fermi level back.", "Each charge's spin was chosen at a k-point that splits degenerate levels, and in PBEsol unless another came close there, so a higher one may be the true one. Only its likeliest places were calculated, so a lower one may have been missed. Only the nearest neighbours are listed, so longer bonds may be left out. HSE06 often makes so wide a gap too narrow, by a few tenths of an eV or, in the widest, by over 2 eV, so levels may lie further from one edge or both than is given, and one just inside the true gap may be missed. The edges' error also passes into the formation energies of charged states, and of those with a shallow or localised carrier."]}, "run_times": {"this_property": ["Our DFT code, r²SCAN single point (28 atoms, 24 k-points): 17 s on 4 vCPUs (AMD EPYC).", "Our DFT code, HSE06 single point with band energies (28 atoms, 18 k-points, bands at 1 k-point): 3.2 min on 16 vCPUs (AMD EPYC).", "Our DFT code, r²SCAN single point with band energies (28 atoms, 56 k-points, bands at 4 k-points): 9 s on 16 vCPUs (AMD EPYC).", "Our DFT code, r²SCAN DFPT Γ-point phonons, permittivity and Born charges with their ground state (28 atoms, 24 k-points, further k-points of its own for the field's response): 86 s on 16 vCPUs (AMD EPYC).", "pydefect, finite-size charge corrections, 10 runs: 2 to 5 s each on 4 vCPUs (AMD EPYC), summing to 28 s.", "Our DFT code, r²SCAN single point, 4 runs (1 k-point): from 34 s (84 atoms) to 58 s (85 atoms, spin-polarised, charged cell) on 4 vCPUs (Intel Xeon), summing to 2.8 min.", "Its runs, timed or not, include those on the perfect crystal, and any on an element, but not those behind its hull of competing phases."]}}